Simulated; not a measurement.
{"formula": "Ba2Pt4Sn3Bi", "space_group": "P-4m2", "property": "relaxed structure and formation energy", "method": {"name": "r²SCAN", "program": "dft", "known_error": "On alloys and other crystals with few anions or none in our tests, it missed measured formation enthalpies by 0.05 eV per atom and volumes by 1.5% on average. Its competing phases and elements may have used any of our builds. Put on one zero, their energies agreed within 0.13 meV per atom in nine of ten, but about one magnetic run in fifty ended in another state."}, "notes": ["A learned potential took the relaxation's first steps, and DFT finished it. No distortion of lower symmetry was looked for, except any that an order of spins or orbitals brings, so the crystal may be unstable against one.", "The values with spin–orbit coupling rest on a further run, with no atom moved. All the others leave it out. In our tests on four compounds of Pb, formation energies lay 0.12 eV per atom below measured enthalpies on average without the coupling, and 0.03 below with it.", "The hull is built from a list of measured and predicted phases of these elements, in the same method. Most of those were relaxed by a learned potential and then loosely by DFT, which in a few left the potential's cell as it was.", "In our tests the cohesive energies of 22 transition metals missed by 0.4 eV per atom on average, and a compound carries its elements' errors in proportion.", "Without spin–orbit coupling, which lowers free atoms of Tl, Pb, Bi and Po, the cohesive energy is too high.", "The states at the Fermi level are averaged over about 0.1 eV.", "A label such as Pt1 counts that element's sites, in the structure's order.", "The formation energy is relative to bcc Ba, fcc Pt, grey Sn and rhombohedral Bi.", "Our list of phases has no other structure of this formula, so none was compared.", "r²SCAN puts grey tin, the reference for Sn, about 0.1 eV per atom too far below white tin, the metal (against the real difference in Mehl et al., arXiv:2010.07168). So a metal's formation energy can be about 0.1 eV too high for each Sn atom, as our fit to measured intermetallics also finds, with a wide scatter. That changes its energy above the hull only where elemental Sn is a competing phase."], "structure": {"cell": {"a": 4.859, "c": 10.528}, "sites": [["Ba", "2g", 0, 0.5, 0.2446], ["Pt", "1a", 0, 0, 0], ["Pt", "1b", 0.5, 0.5, 0], ["Pt", "2g", 0, 0.5, 0.6302], ["Sn", "1c", 0.5, 0.5, 0.5], ["Sn", "2g", 0, 0.5, 0.8858], ["Bi", "1d", 0, 0, 0.5]], "relaxed_in": "r²SCAN", "before_relaxation": {"source": "a calculated one from the Alexandria database", "space_group": "P-4m2", "cell": {"a": 4.864, "c": 10.748}, "sites": [["Ba", "2g", 0, 0.5, 0.2428], ["Pt", "1a", 0, 0, 0], ["Pt", "1b", 0.5, 0.5, 0], ["Pt", "2g", 0, 0.5, 0.6317], ["Sn", "1c", 0.5, 0.5, 0.5], ["Sn", "2g", 0, 0.5, 0.8844], ["Bi", "1d", 0, 0, 0.5]]}}, "values": {"formation_energy_eV_per_atom": -0.81, "energy_above_hull_meV_per_atom": 21, "cohesive_energy_eV_per_atom": 4.7, "band_gap_eV": 0.0, "states_at_fermi_level_per_eV_per_atom": 0.53, "unenhanced_sommerfeld_coefficient_mJ_per_K2_per_mol_of_atoms": 1.24, "density_g_per_cm3": 10.82, "volume_Å3_per_atom": 24.86, "magnetic_order": "none", "formation_energy_with_spin_orbit_eV_per_atom": -0.764, "band_gap_with_spin_orbit_eV": 0.0, "states_at_fermi_level_with_spin_orbit_per_eV_per_atom": 0.52, "dimensions_of_bonding": 3, "is_polar": false, "nearest_neighbours_Å": {"Pt–Sn": 2.69, "Pt–Bi": 2.79, "Ba–Pt": 3.54}, "neighbours": {"Ba": "8 Pt (4 at 3.54 and 4 at 3.68 Å), 7 Sn (2 at 3.62, 4 at 3.70 and 1 at 3.78 Å) and 2 Bi at 3.62 Å", "Pt1 and Pt2": "4 Sn at 2.71 Å, 4 Pt at 3.44 Å and 4 Ba at 3.54 Å", "Pt3": "3 Sn (1 at 2.69 and 2 at 2.79 Å), 2 Bi at 2.79 Å and 4 Ba at 3.68 Å", "Sn1": "4 Pt at 2.79 Å, 4 Bi at 3.44 Å and 4 Ba at 3.62 Å [distorted cuboctahedron]", "Sn2": "5 Pt (1 at 2.69 and 4 at 2.71 Å) and 5 Ba (4 at 3.70 and 1 at 3.78 Å)", "Bi": "4 Pt at 2.79 Å, 4 Sn at 3.44 Å and 4 Ba at 3.62 Å"}, "lowest_mixture_of_other_formulas": [{"formula": "BaPt2Sn2", "space_group": "P2_1/m", "share_of_atoms": 0.5, "formation_energy_eV_per_atom": -0.869, "structure_is_from": "OQMD"}, {"formula": "BaPt2SnBi", "space_group": "P2_1/m", "share_of_atoms": 0.5, "formation_energy_eV_per_atom": -0.793, "structure_is_from": "OQMD"}], "energy_above_that_mixture_meV_per_atom": 21}, "notes_on_the_results": {"notes": ["No lower state came from starting with parallel spins."]}, "run_times": {"relaxation_and_ground_state": ["The learned potential PET-MAD, first guess at the structure, which DFT may not use (10 atoms): 9 s on 4 vCPUs (AMD EPYC).", "r²SCAN single point, 5 runs (10 atoms): from 11 s (128 k-points, light settings) to 23 s (384 k-points) on 4 vCPUs (AMD EPYC), summing to 92 s.", "r²SCAN relaxation (10 atoms, 192 k-points, 6 steps): 12 s on 16 vCPUs (AMD EPYC).", "r²SCAN single point with band energies (10 atoms, 192 k-points, bands at 93 k-points): 16 s on 16 vCPUs (AMD EPYC).", "r²SCAN single point with density of states (10 atoms, 72 k-points, 576-point k-mesh for the density of states): 28 s on 4 vCPUs (AMD EPYC).", "r²SCAN+SOC single point with density of states (10 atoms, 72 k-points, 576-point k-mesh for the density of states): 39 s on 16 vCPUs (AMD EPYC).", "Together these used 26 vCPU-minutes."]}}